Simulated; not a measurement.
{"formula": "BaZnCr2O8", "space_group": "R-3", "property": "refractive index and optical absorption", "method": {"name": "r²SCAN by independent particles, moved to HSE06's gap, without excitons, local fields, phonons or spin–orbit coupling", "program": "dft", "known_error": "In our tests on 54 crystals with direct gaps over 1.2 eV, it missed the refractive index measured below the gap by 3% on average, while Abbe numbers were about a quarter too high, and absorption near the edge was often only half the measured."}, "notes": ["The chromate ion also absorbs light below this gap, by an excitation within the ion, so the gap is no edge of absorption. The onsets and the Abbe number are then too high, and the index too low.", "The onsets share the error of HSE06's gap. We have no test on chromates, and in our tests on 35 oxides of other early transition metals with wide gaps, HSE06 lay 1.0 eV above the measured edge of absorption on average.", "Coordinates of k are in the reciprocal axes of the conventional cell.", "The remaining notes are on the crystal's structure and ground state.", "In a chromate or an alkali metal's vanadate, the gap in r²SCAN can be too wide, as four were by 15 to 23% in our tests."], "structure": {"cell": {"a": 5.033, "c": 21.864}, "sites": [["Ba", "3a", 0, 0, 0], ["Zn", "3b", 0, 0, 0.5], ["Cr", "6c", 0, 0, 0.2437], ["O", "6c", 0, 0, 0.3188], ["O", "18f", 0.0143, 0.3613, 0.8889]], "relaxed_in": "r²SCAN", "starting_structure": "a calculated one from the Alexandria database"}, "values": {"refractive_index_at_long_wavelengths": 2.14, "electronic_permittivity": 4.57, "refractive_index_at_589_nm": 2.22, "refractive_index_at_589_nm_by_polarisation": {"across c": 2.25, "along c": 2.18}, "birefringence_at_long_wavelengths": 0.06, "birefringence_at_589_nm": 0.069, "abbe_number": 18, "onset_of_direct_absorption_at_1_per_μm_eV": 4.15, "onset_above_band_gap_eV": 0.04, "onset_of_direct_absorption_at_10_per_μm_eV": 4.15, "direct_absorption_at_589_nm_per_μm": 0, "efficiency_of_an_ideal_solar_cell_0.5_μm_thick_by_direct_absorption_percent": 0.0}, "ground_state": {"method": "r²SCAN", "program": "dft", "energy_above_hull_meV_per_atom": 29, "magnetic_order": "none"}, "notes_on_the_results": {"notes": ["Every transition is moved up by 1.20 eV, which makes the least direct gap 4.15 eV, as in HSE06. The band gap in HSE06 is 4.11 eV, and without phonons nothing is absorbed between the two.", "The transition across r²SCAN's least direct gap, at a point near k = (0.61, −0.4, 0.81), is weak: its Kane energy 2|p|²/m is 0.22 eV, as a mean over polarisations (0.31 across c and 0.03 along c). No transition at that point up to 3.0 eV higher has a mean Kane energy of 1 eV. But absorption is strong just above that gap, so the transition across the least direct gap doesn't describe the edge.", "Up to 11 eV, the mean ε₂, smoothed by 0.1 eV, has peaks of 7.4 at 4.8 eV, 6.2 at 7.6 eV, 3.5 at 9.3 eV and 3.3 at 10.2 eV."]}, "run_times": {"this_property": ["HSE06 single point with band energies (12 atoms, 81 k-points, bands at 7 k-points): 22 s on 16 vCPUs (AMD EPYC).", "r²SCAN single point with independent-particle optics (12 atoms, 108 k-points, 100 bands, k·p interpolation between the k-points): 31 s on 4 vCPUs (AMD EPYC).", "r²SCAN single point with independent-particle optics (12 atoms, 108 k-points, 1 k-point for the optics, 35 empty bands): 11 s on 4 vCPUs (AMD EPYC).", "Together these used 8.7 vCPU-minutes."]}}